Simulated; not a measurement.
{"formula": "Be", "space_group": "P6_3/mmc", "property": "relaxed structure and ground state", "method": {"name": "revPBE", "program": "dft", "in_general": "The crystal is relaxed with density functional theory in a plane-wave PAW code, using revPBE, a GGA functional, with spin. DFT starts from a learned potential's guess (PET-MAD or PET-OMat) where that lies near the starting structure, and from the starting structure too where the guess goes far. A few collinear magnetic orders are tried wherever a moment survives, and the relaxation keeps the starting symmetry unless such an order lowers it. All this is at 0 K, for perfectly ordered crystals, without zero-point energy, spin–orbit coupling, a Hubbard U or long-range dispersion forces."}, "structure": {"cell": {"a": 2.279, "c": 3.593}, "sites": [["Be", "2c", "1/3", "2/3", 0.25]], "relaxed_in": "revPBE", "starting_structure": "a measured one from the Crystallography Open Database", "before_relaxation": {"space_group": "P6_3/mmc", "cell": {"a": 2.285, "c": 3.584}, "sites": [["Be", "2c", "1/3", "2/3", 0.25]]}}, "values": {"volume_Å3_per_atom": 8.08, "density_g_per_cm3": 1.85, "formation_energy_eV_per_atom": 0.0, "band_gap_eV": 0.0, "magnetic_order": "none"}, "measured": ["Measured at an unlisted temperature: a = 2.285 Å and c = 3.584 Å (Acta Crystallographica, Section B 40, 169, 1984; COD 9017314). The relaxed volume is 0.3% smaller."], "notes_on_the_results": {"notes": ["Relaxed Be: space group P6_3/mmc, 2 atoms in the primitive cell, 8.08 Å³ per atom, 1.85 g/cm³", "Neighbours: Be has 12 Be (6 at 2.23 and 6 at 2.28 Å) [anticuboctahedron].", "Formation energy: 0.000 eV per atom, from hcp Be (space group P6_3/mmc).", "Magnetism: no moments survive from a start with parallel spins.", "Band gap (revPBE): none, so it is a metal. The density of states at the Fermi level, averaged over about 0.1 eV, is 0.06 per eV per atom."]}, "run_times": {"this_calculation": ["revPBE single point (2 atoms, 700 k-points, spin-polarised): 2 s on 4 vCPUs (Intel Xeon).", "revPBE relaxation, 2 runs (2 atoms, 4 steps): 5 s (6,776 k-points) and 9 s (15,979 k-points) on 4 vCPUs (Intel Xeon).", "revPBE single point with band energies (2 atoms, 3,179 k-points, bands at 870 k-points): 3 s on 4 vCPUs (Intel Xeon).", "Together these used 76 vCPU-seconds."]}}